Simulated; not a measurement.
{"formula": "Cs3Pr2PmS6", "space_group": "C2/m", "property": "point defect", "of": {"defect": "Pm on Pr's site"}, "method": {"name": "DD-RSH-CAM supercell at one k-point, with the atoms held where r²SCAN+rVV10 left them after a search in PBEsol, and corrected for its size, with the 4f electrons of Pm held in the core, as many as Pm³⁺ has", "program": "VASP 6.6.1, with our DFT code for the band gap and the permittivities, and pydefect 0.10.1 for the correction", "known_error": "This sort of defect wasn't checked systematically, but donors' levels deeper than 0.1 eV were 0.4 eV from measured ones on average, and anion vacancies' 0.2 eV; any level at which the 4f shell of Pm gains or loses an electron is missing, and so is any charge that needs one."}, "notes": ["Charges from +2 to −2 were calculated, in a supercell of 48 atoms whose images lie 11.9 Å apart. There, at one mean-value k-point, away from Γ, VASP relaxed 15 defect structures with PBEsol, and then, with r²SCAN+rVV10, the best at each charge that the defect held. A relaxation stops, often at its first step in the second functional, once it is predicted to gain under 4 meV more in the first or 8 meV in the second, and that gain is counted. One that runs out of steps may have up to 50 meV left. The size correction (after Kumagai and Oba) uses a static permittivity of 8.7 to 14.4 by axis.", "An electron that might trap itself beside it wasn't sought. This Pm has no valence electron left to give once the defect's charge is 0, so at +2 the further holes are on the host's atoms. Only the nearest neighbours are listed, so longer bonds may be left out.", "The remaining notes are on the crystal's structure and ground state.", "Pr and Pm are calculated as trivalent, with their 4f electrons held in the core, so those moments and levels are left out. Their PAW files are pslibrary's, regenerated with an added f projector that was set by agreement with VASP.", "The gap in r²SCAN+rVV10 is usually too narrow, but the 4f levels that are left out, above all Pr's and Tb's, can really lie inside a wide gap, and make the real one narrower still."], "values": {"host_band_gap_eV": 3.71, "stable_charges": [2, 0], "transition_levels": [{"charges": "+2/0", "above_valence_band_eV": 0.77, "below_conduction_band_eV": 2.94}]}, "structure": {"cell": {"a": 7.309, "b": 12.66, "c": 8.42, "beta": 106.81}, "sites": [["Cs", "2a", 0, 0, 0], ["Cs", "4g", 0, 0.3327, 0], ["Pr", "4h", 0, 0.1667, 0.5], ["Pm", "2d", 0, 0.5, 0.5], ["S", "4i", 0.2336, 0, 0.6893], ["S", "8j", 0.2278, 0.3352, 0.6891]], "relaxed_in": "r²SCAN+rVV10", "starting_structure": "a calculated one from the Alexandria database"}, "ground_state": {"method": "r²SCAN+rVV10", "program": "our DFT code", "energy_above_hull_meV_per_atom": 3, "magnetic_order_without_4f_moments": "none"}, "notes_on_the_results": {"notes": ["VASP then ran DD-RSH-CAM on three of the defect's structures and on the perfect cell, with the atoms held. Those are the states that were stable in r²SCAN or might become so, and the hybrid hasn't tested any other charge. The valence-band top is the perfect cell's highest level, moved by r²SCAN's step from its k-point to the true top, and the gap of 3.7 eV is DD-RSH-CAM's by our DFT code. The 4f electrons of Pr and Pm are held in the core, so any band edge, level or trapping that they would bring is left out. DD-RSH-CAM's share of exact exchange falls from 100% at short range to 21% at long range, which is the inverse of the crystal's electronic permittivity, and is half way between at 0.4 Å.", "As the Fermi level rises through the gap, the defect's charge goes from +2 to 0. (+2/0) lies 0.77 eV above the valence-band top and 2.94 eV below the conduction-band bottom. It takes more than one electron at once (negative U), and there the charge +1 lies 0.54 eV higher. No negative state was found to be stable in the gap.", "Counting from the valence-band top, the study from r²SCAN+rVV10's energies, in HSE06's gap of 3.0 eV, has (+2/+1) at 0.00 eV; (+1/0) at 0.12 eV. That puts (+2/+1) 3.00 eV and (+1/0) 2.89 eV below HSE06's conduction-band bottom. That study's energy at a charge of +1 isn't plain r²SCAN's, whose self-interaction tends to spread a carrier. The trapped hole's energy is taken from its orbital, as calculated in the same structure without that carrier.", "At a charge of 0, it has 6 S at 2.85 Å, where Pr had 6 S at 2.89 Å. At a charge of +2, it has 6 S at 2.68 to 2.85 Å, where Pr had 6 S at 2.89 Å, and lies 0.5 Å off the site, and 2 S atoms have moved 0.9 Å off their sites, and two S have formed a bond of 2.14 Å."]}, "run_times": {"this_property": ["Our DFT code, r²SCAN DFPT permittivity and Born charges with their ground state (12 atoms, 45 k-points, 288-point k-mesh for the field's response in a reduced basis, 336-point k-mesh for the sum of the electric susceptibility): 6.0 min on 16 vCPUs (Intel Xeon).", "Our DFT code, RPA@r²SCAN dielectric matrix at one q-point with its ground state (12 atoms, 3 k-points, 1,556 empty bands, 150 eV screening cutoff): 25 s on 16 vCPUs (AMD EPYC).", "Our DFT code, DD-RSH-CAM single point (12 atoms, 30 k-points): 2.3 min on 16 vCPUs (Intel Xeon).", "Our DFT code, DD-RSH-CAM's screened stand-in single point with band energies (12 atoms, 30 k-points, bands at 5 k-points): 2.2 min on 16 vCPUs (AMD EPYC).", "Our DFT code, r²SCAN single point, 2 runs (12 atoms): 15 s (30 k-points) and 28 s (100 k-points) on 4 vCPUs (Intel Xeon).", "Our DFT code, r²SCAN single point with band energies, 2 runs (12 atoms, 30 k-points): 12 s (bands at 77 k-points) and 14 s (bands at 51 k-points) on 16 vCPUs (Intel Xeon).", "Our DFT code, r²SCAN single point with band energies, 2 runs (12 atoms): 18 s (48 k-points, bands at 4 k-points) and 29 s (30 k-points, bands at 36 k-points) on 4 vCPUs (Intel Xeon).", "Our DFT code, HSE06 single point with band energies (12 atoms, 30 k-points, bands at 5 k-points): 2.4 min on 16 vCPUs (AMD EPYC).", "Our DFT code, r²SCAN DFPT Γ-point phonons, permittivity and Born charges with their ground state (12 atoms, 45 k-points, 288-point k-mesh for the field's response in a reduced basis, 336-point k-mesh for the sum of the electric susceptibility): 4.1 min on 16 vCPUs (AMD EPYC).", "pydefect, finite-size charge corrections, 19 runs: 1 to 3 s each on 4 vCPUs (AMD EPYC), summing to 30 s.", "Its runs, timed or not, include those on the perfect crystal, and the semilocal search for the defect's structures."]}}